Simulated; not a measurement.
{"formula": "Hf3Ge2", "space_group": "P4/mbm", "property": "relaxed structure and ground state", "method": {"name": "vdW-DF-cx", "program": "VASP 6.6.1", "in_general": "The crystal is relaxed with density functional theory in VASP, a plane-wave PAW code, using vdW-DF-cx, a nonlocal van der Waals functional, with spin. DFT starts from a learned potential's guess (PET-MAD or PET-OMat) where that lies near the starting structure, and from the starting structure too where the guess goes far. A few collinear magnetic orders are tried wherever a moment survives, and the relaxation keeps the starting symmetry unless such an order lowers it. All this is at 0 K, for perfectly ordered crystals, without zero-point energy, spin–orbit coupling or a Hubbard U. VASP gives the energies, forces and stresses, and our own optimiser moves the atoms and the cell, with the stress corrected for the finite cutoff."}, "structure": {"cell": {"a": 7.09, "c": 3.652}, "sites": [["Hf", "2a", 0, 0, 0], ["Hf", "4h", 0.1704, 0.6704, 0.5], ["Ge", "4g", 0.3693, 0.8693, 0]], "relaxed_in": "vdW-DF-cx", "starting_structure": "a calculated one from the Materials Project", "before_relaxation": {"space_group": "P4/mbm", "cell": {"a": 7.1, "c": 3.701}, "sites": [["Hf", "2a", 0, 0, 0], ["Hf", "4h", 0.17, 0.67, 0.5], ["Ge", "4g", 0.3695, 0.8695, 0]]}}, "values": {"volume_Å3_per_atom": 18.36, "density_g_per_cm3": 12.32, "formation_energy_eV_per_atom": -0.761, "band_gap_eV": 0.0, "magnetic_order": "none"}, "notes_on_the_results": {"notes": ["Relaxed Hf₃Ge₂: space group P4/mbm, 10 atoms in the primitive cell, 18.36 Å³ per atom, 12.32 g/cm³", "Neighbours: Hf1 has 4 Ge at 2.78 Å and 10 Hf (8 at 3.20 and 2 at 3.65 Å). Hf2 has 6 Ge (2 at 2.70 and 4 at 2.82 Å) and 5 Hf (4 at 3.20 and 1 at 3.42 Å). Ge has 1 Ge at 2.62 Å and 8 Hf (2 at 2.70, 2 at 2.78 and 4 at 2.82 Å).", "Formation energy: −0.761 eV per atom, from hcp Hf (space group P6_3/mmc) and Ge (space group Fd-3m).", "Magnetism: no moments. No lower state came from starting with parallel spins.", "Band gap (vdW-DF-cx): none, so it is a metal. The density of states at the Fermi level, averaged over about 0.1 eV, is 0.69 per eV per atom."]}, "run_times": {"this_calculation": ["VASP, vdW-DF-cx single point, 4 runs (10 atoms): from 42 s (24 k-points, spin-polarised, light settings) to 5.5 min (160 k-points, light settings) on 16 vCPUs (AMD EPYC), summing to 9.7 min.", "The learned potential PET-OMat, finite-difference Hessian to precondition DFT's relaxation (10 atoms): 12 s on 4 vCPUs (AMD EPYC).", "VASP, vdW-DF-cx relaxation (10 atoms, 108 k-points, 5 steps): 8.9 min on 16 vCPUs (AMD EPYC).", "VASP, vdW-DF-cx single point with band energies (10 atoms, 224 k-points, bands at 74 k-points): 2.6 min on 16 vCPUs (AMD EPYC).", "Together these used 5.7 vCPU-hours."]}}